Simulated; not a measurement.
{"formula": "CaMnSn", "space_group": "P4/nmm", "property": "magnetic ground state among collinear orders", "method": {"name": "r²SCAN", "program": "dft", "known_error": "On insulators without a U in our tests, it told rightly whether a magnet has a net moment or is an antiferromagnet in 124 of 135, missed measured ordered moments by 0.4 μB on average, and gave an order to 9 of 22 that really have none. Its competing phases and elements may have used one too. Put on one zero, their energies agreed within 0.13 meV per atom in nine of ten, but about one magnetic run in fifty ended in another state."}, "notes": ["The moments are spins alone, and a site's is that within a sphere whose radius is about 0.4 of its atom's shortest bond.", "The values with spin–orbit coupling rest on a further run, with no atom moved and the spins started along c. All the others leave it out.", "The ground state's two gaps alone don't show whether spin–orbit coupling has inverted the bands."], "caution": "Some of these results are doubtful; see the notes after them.", "values": {"magnetic_order": "antiferromagnetic", "kind_of_order_is_decided_in_this_method": true, "net_moment_μB_per_formula_unit": 0.0, "site_moments_μB": {"Mn": [4.13, -4.13]}, "with_spin_orbit": {"sizes_of_spin_moments_μB": {"Mn": 4.13}}, "without_it_on_the_same_k_points": {"sizes_of_spin_moments_μB": {"Mn": 4.13}}, "list_of_orders": [{"order": "the ground state's order (spins opposed in all of the Mn–Mn pairs at 3.21 Å, none at 4.54 Å and all at 7.48 Å)", "energy_meV_per_magnetic_atom": -214}, {"order": "spins opposed in all of the Mn–Mn pairs at 3.21 Å, none at 4.54 Å and none at 7.48 Å", "energy_meV_per_magnetic_atom": -214}, {"order": "spins opposed in half of the Mn–Mn pairs at 3.21 Å, all at 4.54 Å and all at 7.48 Å", "energy_meV_per_magnetic_atom": -144}, {"order": "spins opposed in half of the Mn–Mn pairs at 3.21 Å, all at 4.54 Å and none at 7.48 Å", "energy_meV_per_magnetic_atom": -138}, {"order": "parallel spins", "energy_meV_per_magnetic_atom": 0}]}, "structure": {"origin_choice": 2, "cell": {"a": 4.507, "c": 7.428}, "sites": [["Ca", "2c", 0.25, 0.25, 0.3267], ["Mn", "2a", 0.75, 0.25, 0], ["Sn", "2c", 0.25, 0.25, 0.7737]], "relaxed_in": "r²SCAN", "starting_structure": "a measured one from the Crystallography Open Database"}, "ground_state": {"method": "r²SCAN", "program": "dft", "energy_above_hull_meV_per_atom": 0}, "notes_on_the_results": {"notes": ["By their coarse meshes of k-points, the list's energies can be several meV off.", "Spins are opposed in all of the Mn–Mn pairs at 3.19 Å and in none at 4.51 Å.", "This is the lowest state found from eight collinear starts. The list's distances and energies, per Mn, are from rougher runs with fewer k-points, on the structure relaxed from parallel spins. With the two compared states relaxed and with the full k-points, this state lies 219 meV per Mn below parallel spins. The list leaves out further states, from −115 up.", "Calculated moments can open a gap as narrow as this crystal's in one that is really a metal, as r²SCAN's do in TaSe₂, though a real gap may also be wider."]}}